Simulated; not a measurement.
{"formula": "Cu2FeGeS4", "space_group": "I-42m", "property": "surface energy and band edges", "of": {"face": "(0 0 1)", "termination": "half a plane of Cu, with 2 S at 1.29 Å beneath it as cut"}, "method": {"name": "r²SCAN on a slab, with HSE06 for the band edges that are marked so", "program": "dft", "known_error": "Magnets with a gap are untested, and on ten faces of other crystals ionisation energies were on average 0.8 eV too low in r²SCAN and 0.4 eV off in HSE06, and up to 1.7 and 1.1 too low."}, "notes": ["The slab was started in the crystal's magnetic order, and no other was tried at the face.", "The moments are sizes, for each element's outermost atoms, however deep those lie. Each is within a sphere whose radius is about 0.4 of its atom's shortest bond, so a change in that bond at the face changes the value by that alone.", "The cut leaves half of one plane on each side, and a face that ends in a whole plane can have very different values.", "The cut breaks 14.2 Cu–S (2.28 Å) bonds per nm², for the two new faces together.", "The slab's atoms weren't shaken in DFT, so any distortion that orders the orbitals at the face may have been missed. In our tests with a U on six faces whose ions have a choice of orbitals, shaking lowered two surface energies, by 12 and 23%.", "The slab is bare and stoichiometric. A learned potential (PET-OMat) chose its cut and starting positions, from which r²SCAN relaxed it, with its middle held. A reconstruction may have been missed.", "The remaining notes are on the crystal's structure and ground state.", "r²SCAN can choose the wrong magnetic order, or give one to a crystal that really has none."], "caution": "Some of these results are doubtful; see the notes after them.", "values": {"surface_energy_J_per_m2": 0.5, "ionisation_energy_eV": 4.98, "electron_affinity_eV": 4.21, "ionisation_energy_hse06_eV": 5.5, "electron_affinity_hse06_eV": 3.56, "gap_at_face_eV": 0.78, "tensile_surface_stress_averaged_over_directions_N_per_m": -0.2, "outer_atoms_move_out_from_slab_middle_A": {"Cu": -1.05}, "moment_within_spheres_of_topmost_atoms_μB": {"Fe": 3.25}, "their_moment_within_spheres_in_the_crystal_μB": {"Fe": 3.21}}, "structure": {"cell": {"a": 5.313, "c": 10.437}, "sites": [["Cu", "4d", 0, 0.5, 0.25], ["Fe", "2a", 0, 0, 0], ["Ge", "2b", 0, 0, 0.5], ["S", "8i", 0.2452, 0.2452, 0.3741]], "relaxed_in": "r²SCAN", "starting_structure": "a measured one from the Crystallography Open Database", "slab": {"atoms": 48, "thickness_A": 15.7, "surface_cell": {"a": 5.31, "b": 10.63, "gamma": 90.0}}}, "ground_state": {"method": "r²SCAN", "program": "dft", "energy_above_hull_meV_per_atom": 0, "magnetic_order": "antiferromagnetic"}, "notes_on_the_results": {"notes": ["Relaxing moves Cu atoms by up to 1.0 Å, so the values are of a face that has rearranged, and may no longer end as it was cut.", "The remaining notes are on the crystal's structure and ground state.", "Without a U, the gap in r²SCAN of a compound with moments on an open d shell can be several times too narrow."]}, "run_times": {"this_property": ["The learned potential PET-OMat, first guess at the structure, which DFT may not use (16 atoms): 10 s on 4 vCPUs (AMD EPYC).", "The learned potential PET-OMat, screening and relaxations of candidate slabs, 5 runs: from 37 s (at most 96 atoms, 1 face) to 3.5 min (at most 96 atoms, 12 faces) on 16 vCPUs, summing to 7.2 min.", "r²SCAN single point, 16 runs (spin-polarised): from 26 s (16 atoms, 126 k-points) to 11 min (96 atoms, 55 k-points, cell with vacuum) on 16 vCPUs (AMD EPYC), summing to 50 min.", "r²SCAN single point, 3 runs (spin-polarised, cell with vacuum): from 7.4 min (96 atoms, 36 k-points) to 7.6 min (80 atoms, 45 k-points) on 32 vCPUs (AMD EPYC), summing to 22 min.", "r²SCAN relaxation in a fixed cell, 7 runs (spin-polarised, cell with vacuum): from 44 s (32 atoms, 15 k-points, 4 steps) to 7.9 min (80 atoms, 18 k-points, 4 steps) on 16 vCPUs (AMD EPYC), summing to 23 min.", "r²SCAN relaxation in a fixed cell (96 atoms, 28 k-points, spin-polarised, cell with vacuum, 5 steps): 5.5 min on 32 vCPUs (AMD EPYC).", "r²SCAN single point with band energies, 2 runs (spin-polarised): 13 s (16 atoms, 64 k-points, bands at 1 k-point) and 2.4 min (48 atoms, 18 k-points, bands at 18 k-points, cell with vacuum) on 16 vCPUs (AMD EPYC).", "r²SCAN single point with band energies (16 atoms, 30 k-points, bands at 1 k-point, spin-polarised): 21 s on 4 vCPUs (AMD EPYC).", "r²SCAN single point with band energies (80 atoms, 45 k-points, bands at 17 k-points, spin-polarised, cell with vacuum): 7.5 min on 32 vCPUs (AMD EPYC).", "HSE06 single point with band energies (16 atoms, 30 k-points, bands at 4 k-points, spin-polarised): 94 s on 16 vCPUs (AMD EPYC).", "HSE06 single point (32 atoms, 8 k-points, spin-polarised, cell with vacuum): 94 min on 16 vCPUs (AMD EPYC).", "HSE06 single point, unfinished, 2 runs (8 k-points, spin-polarised, cell with vacuum): 5.0 h (48 atoms) and 7.5 h (64 atoms) on 32 vCPUs (AMD EPYC).", "Together these used 467 vCPU-hours.", "These runs were for 4 cuts of its faces together."]}}